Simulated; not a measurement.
{"material": "amorphous Ge₂₃Ag₇Te₇₀", "family": "selector and phase-change alloys", "design": {"base": "Te", "second": "Ag", "second_percent": 7, "third": "Ge", "third_percent": 23, "fourth": null, "fourth_percent": 0}, "nominal_atomic_percent": {"Ag": 7.0, "Ge": 23.0, "Te": 70.0}, "method": "One cell of this glass, which learned potentials quenched from the melt and DFT then relaxed. One cell's values scatter about the glass's. The melts were cooled under a load, which was chosen to bring six trial glasses near their measured densities. So fast a quench leaves more disorder than a real glass has, and the composition may really crystallise or unmix. VASP then calculated the cells in r²SCAN+rVV10 at one k-point, without spin. A cell counts as relaxed if no force is over 0.15 eV/Å. A learned potential proposes how the ions follow a strain or a field, and directions in which it slides are pinned. That can leave one cell's modulus a fifth too high. The moduli are Voigt's averages, an upper bound. Neighbours are counted within 0.4 Å of the sum of their covalent radii but not across four-membered rings, and their means are over the atoms. The mean bond length averages each kind of bond's median. The formation energy is from the elements' crystals and molecules, whose runs had their own cutoff and k-meshes, with no correction. The electrons' responses are plain r²SCAN's. The spectrum is of independent electrons on a finer mesh, with the empty bands raised by HSE06's shift. Tauc's line is fitted where α is 100,000 to 400,000 per cm. The index is at 1550 nm, from that spectrum alone. The index leaves out the defects' absorption, below the Tauc gap or under 0.25 eV in r²SCAN. A nearly gapless cell's index can be a fifth from the others'.", "check_against_measurements": {"summary": "Against measurements on chalcogenide films and glasses, this method's mean error, and its root-mean-square error in a change, were: density 3% low and 4% (32 cases, and 1 with no value); Young's modulus 14% low and 20% (32 cases); index 7% high and 11% (18 cases); dielectric constant κ 4% high and 24% (8 cases, and 2 with no value); Tauc gap 22% low and 29% (27 cases). Over amorphous materials of all sorts, they were 1% high and 2% for 50 bond lengths, and 1% high and 13% for 53 coordination numbers. Between like materials the Tauc gap did no better than predicting no change. There were too few cases to judge dielectric constant κ. No formation energy or thermal conductivity was compared.", "properties": {"density": {"bar": "met", "least_change_taken_as_resolved": "10%"}, "Young's modulus": {"bar": "missed, with an error in a change of 20%, against a bar of 13% and 44% for predicting no change", "least_change_taken_as_resolved": "22%"}, "refractive index": {"bar": "missed, with an error in a change of 11%, against a bar of 3.5% and 22% for predicting no change", "least_change_taken_as_resolved": "13%"}, "mean bond length": {"bar": "missed, with an error in a change of 2.7% among films, against a bar of 2% and 22% for predicting no change", "least_change_taken_as_resolved": "4%"}, "mean coordination number": {"bar": "missed, with an error in a change of 13% (15% among films), against a bar of 10% and 69% for predicting no change", "least_change_taken_as_resolved": "17%"}}, "failed": {"Tauc gap, between like materials": "an error in a change of 29%, against a bar of 9% and 24% for predicting no change"}}, "atoms_in_the_cell": {"Ag": 8, "Ge": 23, "Te": 71}, "density_g_per_cm3": 5.777, "youngs_modulus_gpa": 25.714, "mean_coordination": 3.02, "mean_bond_length_angstrom": 2.764, "formation_energy_ev_per_atom": 0.063, "refractive_index": 4.692, "tauc_gap_ev": 0.48, "bulk_modulus_gpa": 22.435, "shear_modulus_gpa": 9.822, "hse06_gap_between_levels_at_gamma_ev": 0.419, "failures": ["It gave no response to a field. Its gap in r²SCAN is under 0.25 eV, which is too narrow for a finite field."], "structure_from_the_learned_potential": {"cubic_cell_side_angstrom": 14.697, "positions_angstrom": {"Ag": [[3.682, 10.846, 6.076], [11.797, 11.937, 12.723], [13.269, 7.539, 4.496], [4.621, 3.434, 4.877], [12.901, 3.48, 2.935], [14.162, 11.951, 4.359], [0.433, 4.684, 9.08], [0.835, 1.144, 14.408]], "Ge": [[10.082, 8.19, 4.988], [4.055, 0.355, 6.549], [5.543, 12.888, 9.813], [8.981, 13.922, 3.664], [1.918, 6.664, 3.419], [10.983, 0.689, 8.416], [8.932, 6.136, 10.026], [5.222, 8.523, 9.646], [6.249, 13.439, 14.136], [7.612, 7.294, 13.926], [3.981, 2.788, 9.395], [2.141, 11.5, 9.345], [12.397, 8.911, 10.884], [4.07, 5.183, 6.701], [14.629, 0.678, 5.689], [2.374, 12.58, 1.614], [12.568, 2.109, 12.364], [10.011, 2.672, 5.891], [12.141, 5.507, 14.282], [3.587, 4.559, 0.545], [5.047, 13.059, 3.435], [12.201, 0.531, 0.933], [9.014, 14.157, 11.656]], "Te": [[7.472, 12.148, 8.338], [2.302, 3.844, 3.424], [9.255, 8.551, 7.444], [4.6, 5.409, 9.375], [2.888, 7.196, 0.583], [7.368, 10.979, 12.945], [5.768, 12.974, 5.964], [4.48, 7.51, 3.0], [11.121, 6.772, 8.721], [8.898, 0.5, 6.851], [7.74, 8.361, 10.705], [6.033, 9.377, 0.02], [5.822, 7.023, 5.829], [9.11, 11.471, 5.058], [3.287, 12.003, 13.999], [14.235, 5.214, 1.192], [13.167, 14.334, 13.359], [1.966, 2.806, 7.75], [10.217, 8.688, 13.554], [11.162, 13.139, 2.196], [12.16, 2.83, 7.433], [7.101, 2.317, 1.792], [6.418, 14.659, 11.501], [11.672, 10.29, 4.694], [3.612, 10.832, 3.124], [0.204, 12.555, 10.832], [3.276, 13.956, 9.007], [4.911, 1.321, 0.103], [6.868, 3.7, 12.294], [0.4, 9.318, 3.747], [8.897, 14.399, 14.233], [12.379, 13.857, 5.415], [1.02, 11.24, 6.864], [10.432, 2.379, 3.388], [14.163, 8.809, 8.744], [3.53, 2.736, 11.907], [2.838, 14.61, 12.916], [5.808, 4.956, 2.564], [9.386, 4.981, 12.372], [5.946, 1.566, 8.232], [7.687, 4.197, 8.7], [2.337, 7.124, 6.243], [6.414, 1.447, 4.313], [1.809, 13.48, 5.218], [11.128, 7.46, 1.229], [11.098, 2.729, 14.608], [13.645, 6.828, 12.166], [3.32, 0.213, 2.494], [10.24, 1.625, 10.785], [12.561, 13.259, 8.189], [5.854, 9.52, 7.195], [8.221, 9.011, 3.3], [9.983, 12.059, 10.616], [12.751, 4.811, 10.445], [0.006, 3.626, 5.101], [1.996, 8.598, 9.867], [8.35, 6.358, 1.825], [7.154, 12.56, 2.051], [14.135, 10.45, 12.472], [0.009, 9.683, 0.996], [0.99, 3.883, 13.881], [9.786, 11.402, 14.57], [8.516, 4.791, 6.171], [14.466, 6.112, 6.669], [11.135, 5.935, 4.245], [0.094, 0.607, 8.453], [2.166, 5.914, 10.829], [14.404, 0.949, 2.271], [5.247, 5.771, 13.34], [4.654, 10.8, 11.095], [14.455, 12.456, 1.595]]}}, "structure_relaxed_by_dft": {"cubic_cell_side_angstrom": 14.936, "positions_angstrom": {"Ag": [[3.849, 11.189, 6.394], [11.954, 12.186, 12.975], [14.176, 6.541, 4.34], [4.784, 2.89, 5.821], [13.153, 3.546, 3.129], [14.091, 13.363, 3.329], [0.384, 4.812, 9.539], [1.066, 0.756, 14.894]], "Ge": [[10.897, 8.726, 5.091], [3.861, 0.304, 6.765], [5.507, 12.809, 10.007], [8.956, 14.213, 3.535], [1.785, 5.998, 4.084], [10.755, 0.948, 8.489], [9.101, 6.39, 10.125], [5.701, 8.592, 9.565], [6.548, 13.742, 14.428], [7.927, 7.363, 14.249], [3.883, 2.832, 9.749], [1.826, 11.701, 9.336], [12.608, 8.884, 10.925], [4.415, 5.203, 7.019], [14.736, 0.694, 6.13], [2.49, 12.559, 1.525], [13.399, 2.489, 12.839], [9.941, 2.962, 5.854], [12.383, 5.644, 14.693], [4.069, 4.443, 0.189], [4.953, 13.418, 3.411], [12.418, 0.585, 0.779], [9.109, 14.437, 11.745]], "Te": [[7.451, 12.293, 8.433], [2.478, 3.383, 4.152], [10.337, 9.064, 7.635], [4.571, 5.454, 9.777], [3.017, 7.012, 0.081], [7.554, 11.226, 13.156], [5.722, 13.436, 5.92], [3.753, 7.359, 2.73], [11.382, 6.73, 8.824], [8.771, 0.784, 6.785], [8.145, 8.726, 10.684], [6.196, 9.423, 14.706], [5.518, 7.333, 5.807], [9.445, 12.02, 5.202], [3.879, 12.234, 14.271], [14.527, 5.251, 1.336], [13.513, 14.486, 13.603], [1.765, 2.844, 8.22], [10.295, 8.797, 13.897], [11.259, 13.559, 2.131], [12.002, 3.063, 7.53], [7.203, 2.533, 1.698], [6.408, 14.742, 11.594], [12.647, 10.684, 4.614], [3.642, 11.045, 3.309], [14.565, 12.507, 10.596], [3.254, 13.989, 9.184], [5.32, 1.44, 14.748], [7.498, 3.498, 12.85], [14.934, 9.252, 4.006], [9.195, 14.594, 14.381], [12.462, 14.539, 5.488], [1.124, 11.486, 6.788], [10.517, 2.793, 3.375], [14.483, 8.862, 8.78], [3.182, 2.621, 12.23], [2.921, 14.727, 13.077], [5.673, 5.022, 2.404], [9.577, 5.369, 12.537], [5.796, 1.728, 8.359], [7.787, 4.451, 8.87], [2.555, 7.088, 6.483], [6.43, 1.367, 4.103], [1.537, 13.79, 5.161], [11.158, 7.534, 1.462], [11.448, 2.901, 14.736], [13.835, 6.943, 12.419], [3.087, 0.084, 2.277], [10.262, 1.698, 10.937], [12.234, 13.7, 8.208], [6.176, 9.931, 7.236], [8.792, 9.676, 3.813], [10.337, 12.438, 10.734], [12.971, 4.699, 10.95], [14.816, 3.389, 5.391], [2.129, 9.011, 10.071], [8.487, 6.356, 1.767], [7.113, 12.679, 2.085], [14.186, 10.546, 12.541], [0.026, 9.251, 1.228], [0.686, 3.658, 14.152], [9.898, 11.625, 14.797], [8.318, 5.001, 6.244], [14.633, 6.438, 7.308], [11.464, 6.309, 4.332], [14.75, 0.707, 8.775], [2.156, 6.241, 11.126], [14.512, 1.056, 2.275], [5.735, 5.619, 13.395], [4.717, 10.584, 11.158], [14.89, 12.058, 0.998]]}}, "run_times": ["melt and quench on the learned potential PET-MAD-S 1.6 (with VASP's single points, to correct its pressure), 6 runs (98 to 102 atoms): 3,540 to 3,826 s each on 4 vCPUs (Intel Xeon).", "r²SCAN+rVV10 relaxation in VASP, 6 runs (98 to 102 atoms): 677 to 3,573 s each on 16 vCPUs (AMD EPYC, Intel Xeon).", "r²SCAN response to a field in VASP, with no result, 3 runs: 66 to 141 s each on 16 vCPUs (AMD EPYC, Intel Xeon).", "r²SCAN+rVV10 elastic constants in VASP, 5 runs (98 to 102 atoms): 1,028 to 1,611 s each on 16 vCPUs (AMD EPYC, Intel Xeon).", "HSE06 levels in VASP, 4 runs (98 to 102 atoms): 235 to 371 s each on 16 vCPUs (AMD EPYC).", "r²SCAN optical spectrum in VASP, 4 runs (98 to 102 atoms): 463 to 945 s each on 16 vCPUs (AMD EPYC).", "r²SCAN response to a field in VASP (102 atoms): 4,227 s on 16 vCPUs (Intel Xeon).", "r²SCAN+rVV10 force constants in VASP (102 atoms): 825 s on 16 vCPUs (Intel Xeon)."]}